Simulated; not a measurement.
{"reaction": "TaF2 → TaF + F", "what": "Loss of F from tantalum difluoride as a radical, in the gas", "about": "Each species is calculated as one uncharged molecule in vacuum, in its lowest form found, whatever its form in a real solid, liquid or vapour. Molecules are chosen to fill series, and some have never been made.", "series": ["Loss of F from MF2 as a radical, in the gas", "Loss of X from TaX2 as a radical, in the gas", "Loss of F from TaFₙ as a radical, in the gas"], "method": {"program": "The DFT code, in Gaussian basis sets, with all electrons and scalar relativity (X2C).", "structures": "Shapes, conformers and spins were searched with the learned potential OrbMol-v2. The lowest few of each spin were then relaxed in PBE0-D3(BJ), which also gave the harmonic vibrations. That used x2c-TZVPPall on C and H, and the energies' basis on other atoms.", "energies": "Single points on those structures, each with a search for lower electronic states, in x2c-TZVPPall (quadruple zeta from K on) with added diffuse functions, and with no counterpoise correction. Open shells are unrestricted, and so is a singlet where that lowers it. Each species has the spin that is lowest in ωB97M-V, which is the main method. ωB97M(2) is a double hybrid. Its second-order term can fail badly for a partly filled d shell, above all in the first row.", "CCSD(T)": "On restricted Hartree–Fock orbitals, in x2c-TZVPPall, plus MP2's change on going to x2c-QZVPPall with added diffuse functions. Hf to Hg instead have cc-pwCVTZ-PP and cc-pwCVQZ-PP, with core potentials. The valence is correlated, with any shells just under it, and the rest is frozen. It isn't extrapolated to a complete basis. Where CCSD(T)'s reference wasn't Hartree–Fock's lowest determinant, both runs of MP2 kept that reference, by maximum overlap. ", "thermal_terms": "An ideal gas at 1 bar, of rigid rotors with PBE0-D3(BJ)'s unscaled harmonic vibrations. The entropy of modes under about 100 cm⁻¹ is damped by Grimme's formula. Only one conformer counts, so entropies and free energies of floppy molecules are rough. All the methods share these terms, and the spin–orbit shift.", "charges_and_bond_orders": "Intrinsic charges and spin populations come from the DFT code's own form of intrinsic atomic orbitals, and bond orders are Wiberg–Mayer indices in similar orbitals.", "spin_orbit_coupling": "Its shift is that of self-consistent two-component PBE0, in a triple-zeta basis with spin–orbit core potentials on heavy atoms. A light degenerate radical has its first-order lowering instead, and a free F, Cl or Br atom has its hydride's shift plus that lowering (an atom's from the DFT code's built-in PBE atom)."}, "check_against_measurements": "On 30 measured transition metals' bond enthalpies (nearly all to F, Cl or methyl, and none of them to Zr or Hf), ωB97M-V is off by a mean of 18 kJ/mol (4.8%), and passes the marks that were set beforehand. Its changes between like molecules are 23% off, and 47 of the 49 clear ones have the right sign. The other methods' mean errors are PBE0-D3(BJ) 3.7%, r²SCAN-D4 6.2%, ωB97M(2) 5.3%, CCSD(T) 3.8% on 25. CCSD(T)'s leaves out 1 case with a free Cu atom or opposed spins, withheld by a rule made after this check showed that such values can be far off.", "check_of_the_search": "Of 139 random reactions that were searched again, with 2.5 times the effort and other random starts, 0 of 263 species and 2 of 32 saddles came out over 4 kJ/mol lower. The largest fall in a barrier was 41 kJ/mol (13%). The reaction enthalpies moved by a mean of 0.1 kJ/mol (0.04%). That leaves out 1 whose repeat hadn't ended.", "doubts": ["TaF has a degenerate ground state, whose spin–orbit lowering (about 11 kJ/mol to first order) is treated only roughly, and may be missed in part or wholly. Every method shares that error.", "Some of these results are doubtful; see the notes after them."], "products_less_reactants": {"enthalpy_at_298_K_kJ_per_mol": {"ωB97M-V": 633.3, "PBE0-D3(BJ)": 658.5, "r²SCAN-D4": 688.4, "ωB97M(2)": 652.1, "CCSD(T)": 641.3}, "agreement": "The 5 values agree on its sign. They span 55 kJ/mol, or 9% of ωB97M-V's.", "its_parts_kJ_per_mol": {"ωB97M-V electronic energy": 645.6, "spin–orbit shift": -9.9, "PBE0-D3(BJ) zero-point energy": -3.8, "heating to 298 K": 1.4}, "PBE0-D3(BJ)_entropy_at_298_K_J_per_mol_K": 104, "ωB97M-V_Gibbs_energy_at_1_bar_kJ_per_mol": {"298 K": 602, "500 K": 579, "700 K": 555}, "D3(BJ)_dispersion's_part_of_PBE0's_value_kJ_per_mol": 1.2}, "the_broken_bond_in_PBE0-D3(BJ)": {"ligand": "F", "distances_Å": {"Ta–F": 1.874}, "bond_order": 0.84, "relaxed_force_constant_N_per_m": 443, "ligand's_intrinsic_charge_e": -0.5, "ligand's_Bader_charge_e": -0.73, "electronic_energy_to_part_the_unrelaxed_fragments_kJ_per_mol": 676, "their_relaxation_afterwards_kJ_per_mol": {"the rest": -7, "the ligand": 0}}, "ceilings_on_the_rate": {"method": "A rough ceiling, as no path was searched: the equilibrium constant, times the rate at which the two products would rejoin if every collision of hard spheres 5 Å across did so, and at most kT/h. A barrier to rejoining, a change of spin or the need to line up makes the real rate lower, perhaps by powers of ten. It's the forward rate alone, in the high-pressure limit, so a small molecule at a reactor's pressure can be far slower, and a surface far faster. The rates aren't checked against measurements, and an error of 10 kJ/mol changes one 8-fold at 300 °C. The methods share their entropies, whose error can be tenfold too, and isn't in the spread.", "200 °C": {"log10_of_the_rate_per_s": {"ωB97M-V": -54.3, "PBE0-D3(BJ)": -57.1, "r²SCAN-D4": -60.4, "ωB97M(2)": -56.4, "CCSD(T)": -55.2}, "spread_across_methods_in_powers_of_ten": 6.1, "in_ωB97M-V": {"set_by": "the products' parting", "ΔH_kJ_per_mol": 634, "log10_of_the_prefactor_of_exp(−ΔH/RT)_per_s": 15.7}}, "300 °C": {"log10_of_the_rate_per_s": {"ωB97M-V": -42.0, "PBE0-D3(BJ)": -44.3, "r²SCAN-D4": -47.1, "ωB97M(2)": -43.7, "CCSD(T)": -42.8}, "spread_across_methods_in_powers_of_ten": 5.0, "in_ωB97M-V": {"set_by": "the products' parting", "ΔH_kJ_per_mol": 634, "log10_of_the_prefactor_of_exp(−ΔH/RT)_per_s": 15.8}}, "400 °C": {"log10_of_the_rate_per_s": {"ωB97M-V": -33.4, "PBE0-D3(BJ)": -35.4, "r²SCAN-D4": -37.7, "ωB97M(2)": -34.9, "CCSD(T)": -34.0}, "spread_across_methods_in_powers_of_ten": 4.3, "in_ωB97M-V": {"set_by": "the products' parting", "ΔH_kJ_per_mol": 635, "log10_of_the_prefactor_of_exp(−ΔH/RT)_per_s": 15.8}}}, "species": [{"species": "TaF2", "name": "tantalum difluoride", "formula": "F2Ta", "spin": "quartet", "⟨S²⟩_in_ωB97M-V": 3.754, "spins_tried": ["doublet", "quartet"], "electronic_energies_of_other_low_spins_over_this_one_kJ_per_mol": {"broken-symmetry doublet (a mixture of spins, with ⟨S²⟩ = 1.10 in ωB97M-V)": {"ωB97M-V": 0.3, "PBE0-D3(BJ)": 24.3, "r²SCAN-D4": 12.3, "ωB97M(2)": 17.1}}, "starts_relaxed": {"by the learned potential": 18, "by DFT, until clearly higher": 6}, "in_PBE0-D3(BJ)": {"bonds_to_the_centre": [{"ligand": "F", "count": 2, "distances_Å": {"Ta–F": 1.874}, "bond_order": 0.84, "relaxed_force_constant_N_per_m": 443, "ligand's_intrinsic_charge_e": -0.5}], "angles_degrees": {"F–Ta–F": [180]}, "centre's_charge_e": {"intrinsic": 1.0, "Bader": 1.45}, "centre's_intrinsic_spin_population": 3.06, "dipole_moment_D": 0.01, "highest_filled_level_eV": -6.04, "orbital_gap_eV": 3.34, "zero_point_energy_kJ_per_mol": 8.2, "entropy_at_298_K_J_per_mol_K": 293, "strongest_harmonic_infrared_bands_[cm⁻¹,km/mol]": [[648, 223]], "atoms_Å": "Ta 0.000 0.000 0.000; F 1.755 -0.151 0.638; F -1.753 0.158 -0.642"}}, {"species": "TaF", "name": "tantalum monofluoride", "formula": "FTa", "spin": "triplet", "⟨S²⟩_in_ωB97M-V": 2.077, "spins_tried": ["singlet", "triplet", "quintet"], "electronic_energies_of_other_low_spins_over_this_one_kJ_per_mol": {"quintet": {"ωB97M-V": 60.7, "PBE0-D3(BJ)": 23.6, "r²SCAN-D4": 7.7, "ωB97M(2)": 51.9}, "broken-symmetry singlet (a mixture of spins, with ⟨S²⟩ = 1.02 in ωB97M-V)": {"ωB97M-V": 36.0, "PBE0-D3(BJ)": 28.1, "r²SCAN-D4": -0.8, "ωB97M(2)": 36.9}}, "starts_relaxed": {"by the learned potential": 30, "by DFT, until clearly higher": 3}, "in_PBE0-D3(BJ)": {"bonds_to_the_centre": [{"ligand": "F", "count": 1, "distances_Å": {"Ta–F": 1.802}, "bond_order": 1.1, "relaxed_force_constant_N_per_m": 537, "ligand's_intrinsic_charge_e": -0.39}], "centre's_charge_e": {"intrinsic": 0.39, "Bader": 0.66}, "centre's_intrinsic_spin_population": 2.05, "dipole_moment_D": 0.87, "highest_filled_level_eV": -5.36, "orbital_gap_eV": 2.83, "zero_point_energy_kJ_per_mol": 4.4, "entropy_at_298_K_J_per_mol_K": 239, "strongest_harmonic_infrared_bands_[cm⁻¹,km/mol]": [[728, 32]], "atoms_Å": "Ta 0.000 0.000 0.000; F -1.512 0.560 0.804"}}, {"species": "F", "name": "fluorine atom", "formula": "F", "smiles": "[F]", "spin": "doublet", "⟨S²⟩_in_ωB97M-V": 0.752}], "notes_on_the_results": {"doubts": ["In ωB97M-V the broken-symmetry doublet (a mixture of spins, with ⟨S²⟩ = 1.10 in ωB97M-V) of TaF2 is only 0 kJ/mol higher, which is too little to be sure of its spin.", "The DFT code warned of TaF in r²SCAN-D4 (unstable start), so that method's value is less sure.", "The DFT code warned of TaF in CCSD(T) (reference not lowest), so that method's value is less sure."]}, "run_times": ["search over shapes, conformers and spins, with the learned potential OrbMol-v2, 2 runs (2 to 3 atoms): 10 to 16 s each on 4 vCPUs (AMD EPYC, Intel Xeon).", "PBE0-D3(BJ) relaxations and vibrations, in the DFT code, 3 runs (1 to 3 atoms): 4 to 528 s each on 4 vCPUs (AMD EPYC).", "single points in four functionals, with PBE0's charges and bond orders, in the DFT code, 6 runs (1 to 3 atoms): 3 to 156 s each on 4 vCPUs (AMD EPYC).", "PBE0 single points without and with spin–orbit coupling, in the DFT code, 3 runs (2 to 3 atoms): 3 to 16 s each on 4 vCPUs (AMD EPYC).", "CCSD(T) in a triple-zeta basis, and MP2 in a quadruple-zeta one, in the DFT code (3 atoms): 21 s on 8 vCPUs (AMD EPYC).", "CCSD(T) in a triple-zeta basis, and MP2 in a quadruple-zeta one, in the DFT code, 3 runs (1 to 2 atoms): 4 to 105 s each on 4 vCPUs (AMD EPYC, Intel Xeon).", "PBE0-D3(BJ) single points of the two unrelaxed fragments, in the DFT code (2 atoms): 10 s on 4 vCPUs (AMD EPYC)."]}